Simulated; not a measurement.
{"formula": "Sr2TiRuO6", "space_group": "P4/mmm", "property": "relaxed structure and formation energy", "method": {"name": "r²SCAN", "program": "dft", "known_error": "On oxides and halides in our tests, it missed measured formation enthalpies by 0.07 eV per atom and volumes by 1% on average. Its competing phases and elements may have used any of our builds. Put on one zero, their energies agreed within 0.13 meV per atom in nine of ten, but about one magnetic run in fifty ended in another state."}, "notes": ["A learned potential took the relaxation's first steps, and DFT finished it. No distortion of lower symmetry was looked for, except any that an order of spins or orbitals brings, so the crystal may be unstable against one.", "The hull is built from a list of measured and predicted phases of these elements, in the same method. Most of those were relaxed by a learned potential and then loosely by DFT, which in a few left the potential's cell as it was.", "In our tests the cohesive energies of 22 transition metals missed by 0.4 eV per atom on average, and a compound carries its elements' errors in proportion.", "The states at the Fermi level are averaged over about 0.1 eV.", "A label such as O1 counts that element's sites, in the structure's order.", "The formation energy is relative to fcc Sr (ferromagnetic in r²SCAN, unlike the real metal; the moments lower that metal by about 8 meV per Sr atom), ω-Ti (lower in r²SCAN than its usual form), hcp Ru and O₂ molecules.", "The relaxed crystal is itself among the listed phases, one from the Materials Project.", "Without a U, r²SCAN can turn an insulating oxide or halide with moments into a metal.", "The calculation leaves out spin–orbit coupling, which is strong on Ru, and can change or remove the moments, and with them the order and any gap.", "r²SCAN can give a metal moments that are too large, or that the real one lacks, and can choose the wrong order."], "caution": "Some of these results are doubtful; see the notes after them.", "structure": {"cell": {"a": 3.915, "c": 7.854}, "sites": [["Sr", "2g", 0, 0, 0.2465], ["Ti", "1c", 0.5, 0.5, 0], ["Ru", "1d", 0.5, 0.5, 0.5], ["O", "2e", 0, 0.5, 0.5], ["O", "2f", 0, 0.5, 0], ["O", "2h", 0.5, 0.5, 0.2465]], "relaxed_in": "r²SCAN", "before_relaxation": {"source": "a calculated one from the Materials Project", "space_group": "P4/mmm", "cell": {"a": 3.947, "c": 7.956}, "sites": [["Sr", "2g", 0, 0, 0.247], ["Ti", "1c", 0.5, 0.5, 0], ["Ru", "1d", 0.5, 0.5, 0.5], ["O", "2e", 0, 0.5, 0.5], ["O", "2f", 0, 0.5, 0], ["O", "2h", 0.5, 0.5, 0.2459]]}}, "values": {"formation_energy_eV_per_atom": -2.751, "energy_above_hull_meV_per_atom": 15, "cohesive_energy_eV_per_atom": 5.91, "band_gap_eV": 0.0, "states_at_fermi_level_per_eV_per_atom": 0.12, "unenhanced_sommerfeld_coefficient_mJ_per_K2_per_mol_of_atoms": 0.28, "density_g_per_cm3": 5.8, "volume_Å3_per_atom": 12.04, "magnetic_order": "ferromagnetic", "kind_of_order_is_decided_in_this_method": false, "net_moment_μB_per_formula_unit": 2.0, "dimensions_of_bonding": 3, "is_polar": false, "nearest_neighbours_Å": {"Ti–O": 1.94, "Ru–O": 1.96, "Sr–O": 2.75}, "neighbours": {"Sr": "12 O (4 at 2.75, 4 at 2.77 and 4 at 2.79 Å) [SrO₁₂ cuboctahedron]", "Ti": "6 O (2 at 1.94 and 4 at 1.96 Å) [TiO₆ octahedron]", "Ru": "6 O (4 at 1.96 and 2 at 1.99 Å) [RuO₆ octahedron]", "O1": "2 Ru at 1.96 Å (180° apart) and 4 Sr at 2.79 Å", "O2": "2 Ti at 1.96 Å (180° apart) and 4 Sr at 2.75 Å", "O3": "1 Ti at 1.94 Å, 1 Ru at 1.99 Å (Ti–O–Ru 180°) and 4 Sr at 2.77 Å"}, "shortest_distances_of_other_pairs_Å": {"Sr–Ti": 3.38, "Sr–Ru": 3.41, "Sr–Sr": 3.87, "Ti–Ti": 3.92, "Ru–Ru": 3.92, "Ti–Ru": 3.93}, "lowest_mixture_of_other_formulas": [{"formula": "Sr3Ti2RuO9", "space_group": "P-3m1", "share_of_atoms": 0.75, "formation_energy_eV_per_atom": -2.994, "structure_is_from": "Alexandria"}, {"formula": "SrRuO3", "space_group": "Pnma", "share_of_atoms": 0.25, "formation_energy_eV_per_atom": -2.052, "structure_is_from": "the Materials Project"}], "energy_above_that_mixture_meV_per_atom": 8}, "notes_on_the_results": {"notes": ["Through its 12 O, Sr shares faces with 6 Sr, 4 Ti and 4 Ru, and corners with 12 Sr. Through its 6 O, Ti shares faces with 8 Sr, and corners with 4 Ti (Ti–O–Ti 180°) and 2 Ru. Through its 6 O, Ru shares faces with 8 Sr, and corners with 2 Ti and 4 Ru (Ru–O–Ru 180°).", "The crystal lies 15 meV per atom above another structure of this formula, one from OQMD in space group Fm-3m. That structure has a formation energy of −2.766 eV per atom and 12.0 Å³ per atom, and is listed with 40 atoms in its primitive cell. On its own mesh of k-points, that structure's gap is zero in r²SCAN (a full calculation may find another magnetic order, and a gap that differs by about 1 eV).", "The magnetic order is undecided, since the lowest states are too close to rank with confidence.", "The Ru ions lie on a symmetry axis and, by a rough count from the net moment, may have their d level partly filled, and no run started from a Jahn–Teller distortion that alternates from ion to ion. So r²SCAN could have missed a gap that needs such a distortion, or an order of the orbitals or charges."]}, "run_times": {"relaxation_and_ground_state": ["r²SCAN single point, 10 runs: from 6 s (10 atoms, 216 k-points, light settings) to 22 s (20 atoms, 144 k-points, spin-polarised, light settings) on 4 vCPUs, summing to 2.3 min.", "r²SCAN single point, 6 runs (spin-polarised): from 10 s (10 atoms, 1,024 k-points) to 43 s (20 atoms, 512 k-points) on 16 vCPUs, summing to 2.7 min.", "r²SCAN relaxation (10 atoms, 294 k-points, spin-polarised, 5 steps): 16 s on 4 vCPUs (AMD EPYC 9R45).", "r²SCAN relaxation, 3 runs (spin-polarised, 5 steps): from 17 s (10 atoms, 1,024 k-points) to 1.8 min (40 atoms, 256 k-points) on 16 vCPUs, summing to 3.0 min.", "r²SCAN single point with band energies, 3 runs (10 atoms, 1,024 k-points, spin-polarised): from 11 s (bands at 13 k-points) to 31 s (bands at 186 k-points) on 16 vCPUs, summing to 55 s.", "Together these used 1.9 vCPU-hours."]}}